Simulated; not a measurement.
{"material": "NiSb₃ with Fe on 2 of 8 Ni sites", "family": "alloyed compounds of solder joints and wire bonds", "design": {"compound": "NiSb3", "pad_additive": "Fe", "pad_percent": 20, "solder_additive": "none", "solder_percent": 30}, "formula": "Ni3FeSb12", "started_from": "a structure of the plain compound from a list of calculated crystals, which a learned potential may have relaxed", "space_group_of_that_start": "Im-3", "method": "r²SCAN, at 0 K, with the cell and atoms relaxed and without spin–orbit coupling", "check_against_measurements": {"summary": "For plain compounds the change of volume passed its check against diffraction, where differences between two missed by 1.6 percentage points (root mean square, 106 crystals), or 2.1 for those of Fe and Co (19). So did an additive's effect on it in alloys without Fe or Co, missing by 0.8 in 10 series. The heat was compared with calorimetry on 52 crystals, and on 11 additions, whose effects it missed by 3.7 kJ for each mole of atoms, against a bar of 2.5, and the energy above rivals is unchecked.", "properties": {"change of volume": {"bar": "missed, with an error in an additive's effect of 1.01 percentage points in alloys with Fe or Co, the only ones that missed, against a bar of 1 and 1.7 for predicting no change", "least_change_taken_as_resolved": "2.2 percentage points"}, "heat of reaction": {"bar": "missed, with an error in a change of 11 kJ for each mole of atoms, against a bar of 8 and 27 for predicting no change", "least_change_taken_as_resolved": "11.1 kJ/mol of atoms"}}}, "warnings": "The compound is in the lowest of the ordered structures that were tried, which isn't always the one that is known, and it may form only when hot or under pressure. Most measured compounds of Cu, Ni, Fe and Co give out more heat than is calculated, so a positive heat needn't mean that one doesn't form. The rivals are the elements and a list of binary compounds, calculated in the same way, with no solid solutions or ternary compounds. Phonons aren't tested.", "volume_change_on_forming_from_the_solid_elements_percent": -9.6, "heat_of_formation_kJ_per_mole_of_atoms": -9.8, "energy_above_its_rivals_kJ_per_mole_of_atoms": 0.78, "rivals_lowest_mixture_by_shares_of_the_atoms": {"Fe": 0.062, "Sb": 0.375, "NiSb2": 0.562}, "largest_move_of_an_atom_on_relaxing_angstrom": 0.05, "largest_strain_of_the_cells_shape_percent": 0.3, "passes_the_test_of_stability": true, "test_of_stability": "On relaxing, no atom moves by over 0.6 Å and the cell's shape strains by at most 12%. The crystal also lies at most 5 kJ for each mole of atoms above its rivals, or, if the compound without additives already lies above its own rivals, at most 5 kJ more than that.", "volume_cubic_angstrom_per_atom": 23.873, "density_g_per_cm3": 7.36, "structure_before_relaxing": {"cell_angstrom": [[6.4655, 3.7329, 2.6395], [-6.4655, 3.7329, 2.6395], [0.0, -7.4657, 2.6395]], "symbols": ["Fe", "Ni", "Ni", "Ni", "Sb", "Sb", "Sb", "Sb", "Sb", "Sb", "Sb", "Sb", "Sb", "Sb", "Sb", "Sb"], "fractional_positions": [[0.5, 0.5, 0.5], [-0.0, 0.5, 0.0], [-0.0, -0.0, 0.5], [0.5, 0.0, 0.0], [0.66173, 0.50224, 0.84051], [0.33827, 0.49776, 0.15949], [0.66173, 0.82123, 0.15949], [0.33827, 0.17877, 0.84051], [0.15949, 0.33827, 0.49776], [0.84051, 0.66173, 0.50224], [0.84051, 0.33827, 0.17877], [0.15949, 0.66173, 0.82123], [0.82123, 0.15949, 0.66173], [0.17877, 0.84051, 0.33827], [0.50224, 0.84051, 0.66173], [0.49776, 0.15949, 0.33827]]}, "structure_after_relaxing": {"cell_angstrom": [[6.454, 3.7262, 2.6472], [-6.454, 3.7262, 2.6472], [0.0, -7.4524, 2.6472]], "symbols": ["Fe", "Ni", "Ni", "Ni", "Sb", "Sb", "Sb", "Sb", "Sb", "Sb", "Sb", "Sb", "Sb", "Sb", "Sb", "Sb"], "fractional_positions": [[0.5, 0.5, 0.5], [0.0, 0.5, 0.0], [0.0, 0.0, 0.5], [0.5, 0.0, 0.0], [0.66266, 0.50839, 0.839], [0.33734, 0.49161, 0.161], [0.6618, 0.821, 0.15879], [0.3382, 0.179, 0.84121], [0.161, 0.33734, 0.49161], [0.839, 0.66266, 0.50839], [0.84121, 0.3382, 0.179], [0.15879, 0.6618, 0.821], [0.821, 0.15879, 0.6618], [0.179, 0.84121, 0.3382], [0.50839, 0.839, 0.66266], [0.49161, 0.161, 0.33734]]}, "additives_sites": "One ordered arrangement, the lowest that the learned potential PET-MAD found on relaxing candidates. It also gave the starting volume.", "unused_percentage": "Where the design's additive is \"none\", nothing is added, and the percentage beside it has no effect.", "run_times": ["search of arrangements with the learned potential PET-MAD (32 atoms): 27 s on 16 vCPUs (Intel Xeon).", "r²SCAN relaxation of the cell, 2 runs (16 atoms): 149 to 377 s each on 16 vCPUs (AMD EPYC, Intel Xeon).", "r²SCAN bands in the DFT code (16 atoms): 32 s on 16 vCPUs (Intel Xeon)."]}